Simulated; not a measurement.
{"formula": "Au3AlSn2", "space_group": "Pm", "property": "Mössbauer parameters", "of": {"nucleus": "197Au"}, "method": {"name": "r²SCAN", "program": "dft", "known_error": "Those of linear gold(I) were 11 to 38% too small, and those of square-planar gold(III) up to 1.9 mm/s off, most of all where the measured one is near zero."}, "notes": ["Spin–orbit coupling is left out, which can move the gradients at and beside Au and Sn. In our tests it moved some heavy elements' by next to nothing, and Bi's in Bi₂Se₃ by over half.", "The line was fitted to shifts from −1.47 to +2.45 mm/s, so one outside that range may be further off."], "values": {"sites": {"Au1": {"isomer_shift_mm_per_s": null, "quadrupole_splitting_mm_per_s": -1.19, "Vzz_1e21_V_per_m2": -10.5, "asymmetry": 0.66, "Vzz_axis": "at 49° to its shortest bond (to Al)"}, "Au2": {"isomer_shift_mm_per_s": null, "quadrupole_splitting_mm_per_s": -1.01, "Vzz_1e21_V_per_m2": -9.39, "asymmetry": 0.26, "Vzz_axis": "towards a neighbouring Au"}, "Au3": {"isomer_shift_mm_per_s": null, "quadrupole_splitting_mm_per_s": -1.41, "Vzz_1e21_V_per_m2": -13.2, "asymmetry": 0.29, "Vzz_axis": "at 27° to its shortest bond (to Al)"}}}, "structure": {"cell": {"a": 4.182, "b": 3.797, "c": 7.706, "beta": 93.67}, "sites": [["Au", "1a", 0, 0, 0], ["Au", "1a", 0.4294, 0, 0.7266], ["Au", "1b", 0.6362, 0.5, 0.4762], ["Al", "1b", 0.9932, 0.5, 0.7588], ["Sn", "1a", 0.0953, 0, 0.3795], ["Sn", "1b", 0.5291, 0.5, 0.1041]], "relaxed_in": "r²SCAN", "starting_structure": "a calculated one from the Alexandria database"}, "ground_state": {"method": "r²SCAN", "program": "dft", "energy_above_hull_meV_per_atom": 87, "magnetic_order": "none"}, "notes_on_the_results": {"notes": ["The parameters are for atoms at rest. Velocities are for the γ ray of 77.3 keV. The splitting has the sign of eQVzz, for the ground level's tabulated quadrupole moment Q of +547 mb (Stone, IAEA, INDC(NDS)-0833, 2021). A site's number counts its element's sites in the structure's order.", "At Au1 the isomer shift comes out as +3.54 mm/s.", "At Au2 the isomer shift comes out as +2.69 mm/s.", "At Au3 the isomer shift comes out as +3.65 mm/s.", "By Löwdin's projections in the DFT code, Au1's d orbitals hold 9.60 electrons, and dxy + dx²−y² − (dxz + dyz)/2 − dz² is +0.02, with z along the axis of Vzz; Au2's d orbitals hold 9.66 electrons, and dxy + dx²−y² − (dxz + dyz)/2 − dz² is 0.00, with z along the axis of Vzz; Au3's d orbitals hold 9.61 electrons, and dxy + dx²−y² − (dxz + dyz)/2 − dz² is +0.03, with z along the axis of Vzz. These counts move charge from anions to cations, so they compare only between sites with like neighbours, and to about 0.03 electron. A positive imbalance makes Vzz more positive, but uneven p orbitals, which aren't counted, often outweigh it.", "The isomer shift is against a source in Pt, from the density at the nucleus by a straight line that is fitted to the measured shifts of 12 sites. It misses those by nearly a fifth of their range, so the shift isn't given as a value."]}, "run_times": {"this_property": ["r²SCAN single point with electric field gradients (6 atoms, 3,240 k-points): 2.0 min on 16 vCPUs (Intel Xeon).", "r²SCAN single point with electric field gradients on a coarser k-mesh as a check (6 atoms, 1,452 k-points): 98 s on 4 vCPUs (Intel Xeon).", "r²SCAN single point (6 atoms, 720 k-points): 28 s on 4 vCPUs (AMD EPYC).", "Together these used 40 vCPU-minutes."]}}